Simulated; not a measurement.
{"formula": "Pb5Ge3O11", "space_group": "P3", "property": "relaxed structure and ground state", "method": {"name": "SCAN", "program": "VASP 6.6.1", "in_general": "The crystal is relaxed with density functional theory in VASP, a plane-wave PAW code, using SCAN, a meta-GGA functional, with spin. DFT starts from a learned potential's guess (PET-MAD or PET-OMat) where that lies near the starting structure, and from the starting structure too where the guess goes far. A few collinear magnetic orders are tried wherever a moment survives, and the relaxation keeps the starting symmetry unless such an order lowers it. All this is at 0 K, for perfectly ordered crystals, without zero-point energy, spin–orbit coupling, a Hubbard U or long-range dispersion forces. VASP gives the energies, forces and stresses, and our own optimiser moves the atoms and the cell, with the stress corrected for the finite cutoff.", "caveats": ["Spin–orbit coupling, which is left out, may narrow this gap. In our tests on 186 insulators with lead, pooled over methods from PBE and r²SCAN to hybrids and G₀W₀, it took 0.3 eV off the gap in the median, and up to 1.4."]}, "values": {"volume_Å3_per_atom": 17.11, "density_g_per_cm3": 7.31, "formation_energy_eV_per_atom": -1.488, "band_gap_eV": 2.71, "least_direct_gap_eV": 2.77, "magnetic_order": "none"}, "structure": {"cell": {"a": 10.258, "c": 10.699}, "sites": [["Pb", "1a", 0, 0, 0], ["Pb", "1a", 0, 0, 0.3284], ["Pb", "1a", 0, 0, 0.6523], ["Pb", "1b", "1/3", "2/3", 0.3256], ["Pb", "1b", "1/3", "2/3", 0.6666], ["Pb", "1b", "1/3", "2/3", 0.9916], ["Pb", "3d", 0.3941, 0.0611, 0.5099], ["Pb", "3d", 0.408, 0.0803, 0.1462], ["Pb", "3d", 0.4126, 0.339, 0.8472], ["Ge", "3d", 0.0548, 0.715, 0.1702], ["Ge", "3d", 0.0515, 0.3268, 0.8333], ["Ge", "3d", 0.0618, 0.7066, 0.4742], ["O", "3d", 0.0212, 0.6205, 0.3203], ["O", "3d", 0.0833, 0.8332, 0.8684], ["O", "3d", 0.1512, 0.5251, 0.831], ["O", "3d", 0.1705, 0.4215, 0.1585], ["O", "3d", 0.171, 0.1637, 0.4907], ["O", "3d", 0.1921, 0.144, 0.1619], ["O", "3d", 0.1961, 0.4581, 0.4775], ["O", "3d", 0.2879, 0.0423, 0.6929], ["O", "3d", 0.3573, 0.0954, 0.9445], ["O", "3d", 0.4316, 0.4207, 0.0607], ["O", "3d", 0.4376, 0.4276, 0.5847]], "relaxed_in": "SCAN", "starting_structure": "a measured one from the Crystallography Open Database", "before_relaxation": {"space_group": "P3", "cell": {"a": 10.229, "c": 10.663}, "sites": [["Pb", "1a", 0, 0, 0], ["Pb", "1a", 0, 0, 0.3237], ["Pb", "1a", 0, 0, 0.6526], ["Pb", "1b", "1/3", "2/3", 0.3255], ["Pb", "1b", "1/3", "2/3", 0.6631], ["Pb", "1b", "1/3", "2/3", 0.9866], ["Pb", "3d", 0.3967, 0.0619, 0.5056], ["Pb", "3d", 0.4098, 0.0801, 0.1395], ["Pb", "3d", 0.4155, 0.3394, 0.8396], ["Ge", "3d", 0.0526, 0.715, 0.1665], ["Ge", "3d", 0.0536, 0.3258, 0.8255], ["Ge", "3d", 0.0627, 0.7098, 0.4707], ["O", "3d", 0.0218, 0.6218, 0.3171], ["O", "3d", 0.0808, 0.8297, 0.8602], ["O", "3d", 0.1507, 0.5223, 0.8276], ["O", "3d", 0.1659, 0.4175, 0.1643], ["O", "3d", 0.1685, 0.1623, 0.491], ["O", "3d", 0.1873, 0.1429, 0.1617], ["O", "3d", 0.1933, 0.4562, 0.4816], ["O", "3d", 0.2938, 0.0454, 0.6898], ["O", "3d", 0.3482, 0.0913, 0.9431], ["O", "3d", 0.425, 0.4213, 0.0585], ["O", "3d", 0.4408, 0.4292, 0.5841]]}}, "measured": ["Measured at 298 K: a = 10.229 Å and c = 10.663 Å (Baikie et al., Acta Crystallographica B, 2010; COD 2104666). The relaxed volume is 0.9% larger. In the measured cell, the relaxed fractional coordinates put every atom within 0.10 Å of its measured place."], "notes_on_the_results": {"notes": ["Relaxed Pb₅Ge₃O₁₁: space group P3, 57 atoms in the primitive cell, 17.11 Å³ per atom, 7.31 g/cm³", "Neighbours: Pb1 has 6 O (3 at 2.48 and 3 at 2.67 Å). Pb2 has 6 O (3 at 2.44 and 3 at 2.52 Å) [distorted PbO₆ trigonal prism]. Pb3 and Pb5 have 6 O (3 at 2.44 to 2.45 and 3 at 2.76 to 2.80 Å) [3 more O at 3.24 to 3.25 Å]. Pb4 has 9 O (3 at 2.49, 3 at 2.85 and 3 at 2.99 Å). Pb6 has 6 O (3 at 2.42 and 3 at 2.85 Å) [3 more O at 3.24 Å]. Pb7 has 4 O (3 at 2.20 to 2.31 and 1 at 2.97 Å) [PbO₃ trigonal pyramid; 1 more O at 3.32 Å]. Pb8 has 4 O at 2.24 to 2.61 Å [PbO₄, all to one side, with angles of 78 to 161°]. Pb9 has 5 O at 2.22 to 2.92 Å [1 more O at 3.12 Å]. Ge1, Ge2 and Ge3 have 4 O at 1.73 to 1.82 Å [GeO₄ tetrahedron, angles 102 to 116°]. O1 has 2 Ge at 1.82 Å (127° apart) and 1 Pb at 2.99 Å. O2, O8 and O11 have 1 Ge at 1.74 to 1.76 Å and 2 Pb (1 at 2.20 to 2.28 and 1 at 2.67 to 2.92 Å). O3, O6 and O7 have 1 Ge at 1.74 to 1.78 Å and 3 Pb at 2.31 to 2.76 Å. O4 has 1 Ge at 1.76 Å and 3 Pb (1 at 2.26 and 2 at 2.85 Å). O5 has 1 Ge at 1.73 Å and 3 Pb (2 at 2.44 and 1 at 2.97 Å). O9 and O10 have 1 Ge at 1.75 to 1.77 Å and 2 Pb at 2.24 to 2.50 Å. The shortest Ge–Ge distance is 3.26 Å, Pb–Ge 3.40 Å and Pb–Pb 3.47 Å.", "Formation energy: −1.488 eV per atom, from fcc Pb (space group Fm-3m), Ge (space group Fd-3m) and O₂ molecules.", "Magnetism: no moments survive from a start with parallel spins.", "Band gap (SCAN): 2.71 eV, indirect, from A to L. The least direct gap is 2.77 eV, at L. Spin–orbit coupling, which is left out, may narrow this gap. In our tests on 186 insulators with lead, pooled over methods from PBE and r²SCAN to hybrids and G₀W₀, it took 0.3 eV off the gap in the median, and up to 1.4."]}, "run_times": {"this_calculation": ["The learned potential PET-MAD, first guess at the structure, which DFT may not use (57 atoms): 19 s on 4 vCPUs (Intel Xeon).", "VASP, SCAN single point, 2 runs (57 atoms): 25 min (9 k-points, spin-polarised, light settings) and 39 min (3×3×3 k-mesh) on 16 vCPUs (AMD EPYC).", "The learned potential PET-OMat, finite-difference Hessian to precondition DFT's relaxation (57 atoms): 27 s on 4 vCPUs (Intel Xeon).", "VASP, SCAN relaxation (57 atoms, 9 k-points, 5 steps): 37 min on 32 vCPUs (AMD EPYC).", "VASP, SCAN single point with band energies (57 atoms, 12 k-points, bands at 30 k-points): 26 min on 32 vCPUs (AMD EPYC).", "Together these used 51 vCPU-hours."]}}